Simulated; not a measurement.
{"formula": "ZnTa2O6", "space_group": "P4_2/mnm", "property": "point defect", "of": {"defect": "O vacancy", "site": ["O", "4f", 0.3109, 0.3109, 0]}, "method": {"name": "DD-RSH-CAM supercell at one k-point, with the atoms held where r²SCAN left them after a search in PBEsol, and corrected for its size", "program": "VASP 6.6.1, with our DFT code for the band gap and the permittivities, and pydefect 0.10.1 for the correction", "known_error": "Seven anion vacancies' levels were 0.2 eV from measured ones on average."}, "notes": ["Only the nearest neighbours are listed, so longer bonds may be left out.", "The remaining notes are on the crystal's structure and ground state.", "In a wide-gap oxide of Ti, V, Nb, Ta, Mo or W, the gap in r²SCAN is typically 0 to 15% below the measured edge of absorption, by our tests."], "caution": "Some of these results are doubtful; see the notes after them.", "structure": {"cell": {"a": 4.739, "c": 9.188}, "sites": [["Zn", "2a", 0, 0, 0], ["Ta", "4e", 0, 0, 0.332], ["O", "4f", 0.3109, 0.3109, 0], ["O", "8j", 0.2957, 0.2957, 0.323]], "relaxed_in": "r²SCAN", "starting_structure": "a calculated one from the Materials Cloud three-dimensional crystals database, as copied in the data set Massive Atomic Diversity"}, "values": {"host_band_gap_eV": 5.46, "stable_charges": [2, 0], "further_charges_may_be_stable": true, "transition_levels": [{"charges": "+2/0", "above_valence_band_eV": 4.21, "below_conduction_band_eV": 1.25}]}, "ground_state": {"method": "r²SCAN", "program": "our DFT code", "energy_above_hull_meV_per_atom": 7, "magnetic_order": "none"}, "notes_on_the_results": {"notes": ["Charges from +2 to 0 were calculated, in a supercell of 72 atoms whose images lie 9.5 Å apart. There, at one mean-value k-point, away from Γ, VASP relaxed eight defect structures with PBEsol, and then, with r²SCAN, the best at each charge that the defect held. A relaxation stops, often at its first step in the second functional, once it is predicted to gain under 4 meV more in the first or 8 meV in the second, and that gain is counted. One that runs out of steps may have up to 50 meV left. The size correction (after Kumagai and Oba) uses a static permittivity of 38 to 40 by axis. Of two sites it is on the one that is lowest at a charge of +2, by 0.00 eV in PBEsol. Its other charges were started only there, and on another site its levels may differ.", "VASP then ran DD-RSH-CAM on four of the defect's structures and on the perfect cell, with the atoms held. Those are the states that were stable in r²SCAN or might become so, and the hybrid hasn't tested any other charge. The valence-band top is the perfect cell's highest level, moved by r²SCAN's step from its k-point to the true top, and the gap of 5.5 eV is DD-RSH-CAM's by our DFT code. These values leave out spin–orbit coupling, which narrows the ground state's gap by 0.02 eV. DD-RSH-CAM's share of exact exchange falls from 100% at short range to 20% at long range, which is the inverse of the crystal's electronic permittivity, and is half way between at 0.3 Å. Where a band edge is made of d levels whose shell isn't full, DD-RSH-CAM's gap can be far too wide: by 1 to 3 eV in the monoxides from MnO to NiO (Liu et al., 2020, J. Phys.: Condens. Matter 32, 015502). In our tests it is 0.7 eV too wide in TiO₂, whose shell is empty, and in LiCoO₂, whose cobalt has no moment, it is 6.5 eV where HSE06 gives 4.2.", "As the Fermi level rises through the gap, the defect's charge goes from +2 to 0. (+2/0) lies 4.21 eV above the valence-band top and 1.25 eV below the conduction-band bottom. It takes more than one electron at once (negative U), and there the charge +1 lies 0.35 eV higher. No negative state was found to be stable in the gap.", "Counting from the valence-band top, the study from r²SCAN's energies, in HSE06's gap of 4.5 eV, has (+2/0) at 3.35 eV. That puts (+2/0) 1.12 eV below HSE06's conduction-band bottom.", "At a charge of +2, its 2 nearest Ta (at first 2.00 Å away) move about 0.3 Å outwards, and its nearest Zn (at first 2.08 Å away) moves about 0.15 Å outwards. At a charge of 0, one Zn atom nearby moves 1.0 Å towards the site, and then has 4 O at 2.30 to 2.43 Å.", "At a charge of +1, DD-RSH-CAM leaves a force of 0.9 eV/Å, net of any in the perfect cell, on an atom of a localised state that misses being stable by 0.35 eV, so that state might gain up to some tenths of an eV by relaxing.", "No run was made at a negative charge, since the search stops where PBEsol shows no level of the defect's own for more electrons, so such a state isn't ruled out.", "The remaining notes are on the crystal's structure and ground state.", "The crystal lies 7 meV per atom above another structure of this formula, a measured one (COD 2002311) in space group Pbcn."]}, "run_times": {"this_property": ["Our DFT code, r²SCAN DFPT permittivity and Born charges with their ground state (18 atoms, 75 k-points, further k-points of its own for the field's response): 8 s on 16 vCPUs (AMD EPYC).", "Our DFT code, RPA@r²SCAN dielectric matrix at one q-point with its ground state (18 atoms, 4 k-points, 861 empty bands, 150 eV screening cutoff): 20 s on 16 vCPUs (AMD EPYC).", "Our DFT code, DD-RSH-CAM single point (18 atoms, 32 k-points): 27 s on 16 vCPUs (AMD EPYC).", "Our DFT code, DD-RSH-CAM's screened stand-in single point with band energies (18 atoms, 32 k-points, bands at 1 k-point): 44 s on 16 vCPUs (AMD EPYC).", "Our DFT code, r²SCAN single point (18 atoms, 75 k-points): 10 s on 4 vCPUs (AMD EPYC).", "Our DFT code, HSE06 single point with band energies (18 atoms, 32 k-points, bands at 1 k-point): 25 s on 16 vCPUs (AMD EPYC).", "Our DFT code, r²SCAN single point with band energies (18 atoms, 108 k-points, bands at 4 k-points): 9 s on 4 vCPUs (AMD EPYC).", "Our DFT code, r²SCAN DFPT Γ-point phonons, permittivity and Born charges with their ground state (18 atoms, 75 k-points, further k-points of its own for the field's response): 22 s on 16 vCPUs (AMD EPYC).", "pydefect, finite-size charge corrections, 14 runs: 2 to 3 s each on 4 vCPUs (AMD EPYC), summing to 37 s.", "Its runs, timed or not, include those on the perfect crystal, and the semilocal search for the defect's structures."]}}